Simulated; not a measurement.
{"formula": "WTeSe", "space_group": "P-6m2", "property": "spin–orbit splittings at the band edges", "method": {"name": "r²SCAN with spin–orbit coupling", "program": "dft", "known_error": "In our tests on 11 semiconductors with no atom heavier than tellurium, r²SCAN's split-off energies were typically 5% under the measured ones (in Carrier and Wei, arXiv:cond-mat/0403409), while its gaps are usually too narrow, and its spin splittings have had only one test against measurement (Sakano et al., arXiv:1205.3005)."}, "notes": ["The bands, and so the gap, were made self-consistent with spin–orbit coupling, with no atom moved.", "The remaining notes are on the crystal's structure and ground state.", "The ground state's two gaps alone don't show whether spin–orbit coupling has inverted the bands.", "Without spin–orbit coupling, a narrow gap in r²SCAN+rVV10 of a compound of Sb, Te, Hg or Tl can be too wide as well as too narrow.", "With spin–orbit coupling a gap in r²SCAN+rVV10 is usually too narrow, unless the bands are inverted, so it needn't be nearer the real one than the gap without."], "caution": "Some of these results are doubtful; see the notes after them.", "values": {"r²SCAN_gap_without_the_coupling_eV": 0.61, "r²SCAN_gap_with_the_coupling_eV": 0.36, "valence_top_at": "K", "conduction_bottom_at": "K", "valence_spin_splitting_meV": 420, "conduction_spin_splitting_meV": 24}, "structure": {"cell": {"a": 3.412, "c": 13.705}, "sites": [["W", "1a", 0, 0, 0], ["W", "1d", "1/3", "2/3", 0.5], ["Te", "2g", 0, 0, 0.365], ["Se", "2h", "1/3", "2/3", 0.1188]], "relaxed_in": "r²SCAN+rVV10", "starting_structure": "a calculated one from the Alexandria database"}, "ground_state": {"method": "r²SCAN+rVV10", "program": "dft", "energy_above_hull_meV_per_atom": 49, "magnetic_order": "none"}, "notes_on_the_results": {"notes": ["In so narrow a gap the coupling may have inverted the bands, which this calculation doesn't check.", "Without the coupling, neither edge is a threefold level that lies clear of the other bands, so no split-off energy is given.", "Spins at the valence edge: the band's two branches lie 417 meV apart, with their spins along [0 0 1]. The edge is a valley away from the k-points at which time reversal makes them meet, so it has no linear coefficient.", "Spins at the conduction edge: the band's two branches lie 24 meV apart, with their spins along [0 0 1]. The edge is a valley away from the k-points at which time reversal makes them meet, so it has no linear coefficient.", "The remaining notes are on the crystal's structure and ground state.", "Another structure of this formula, one from Alexandria in space group C2/m, lies 34 meV per atom below the crystal."]}, "run_times": {"this_property": ["r²SCAN single point, 2 runs (6 atoms): 6 s (98 k-points) and 10 s (363 k-points) on 4 vCPUs (AMD EPYC).", "r²SCAN single point with band energies, 2 runs (6 atoms, 243 k-points): 10 s (bands at 18 k-points) and 18 s (bands at 98 k-points) on 4 vCPUs (AMD EPYC).", "r²SCAN+SOC single point with band energies (6 atoms, 128 k-points, with a search for the band edges over many further k-points): 13 s on 16 vCPUs (AMD EPYC).", "Together these used 6.4 vCPU-minutes."]}}